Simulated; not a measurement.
{"formula": "KNbO3", "space_group": "Pm-3m", "property": "the elastic constants, and the bulk, shear and Young's moduli", "method": {"name": "small strains, starting from the crystal as relaxed in RPBE", "program": "our DFT code", "run_in": "RPBE", "as_run": ["Our DFT code strained the relaxed crystal, in RPBE."], "in_general": "The cell is strained slightly along each independent direction, its atoms are relaxed, and the elastic constants are read from the stresses, in the ground state's own method and magnetic order. The moduli are Hill's means for a dense polycrystal at 0 K. They say how a perfect crystal gives at first, and nothing of when it yields or breaks. Our DFT code, VASP or ABINIT gives the forces and stresses, and our own scripts fit the constants to them. Outside our DFT code they also relax the atoms, and they correct VASP's stress for its cutoff."}, "notes": ["Our DFT code strained the relaxed crystal, in RPBE."], "values": {"bulk_modulus_in_GPa": 163, "shear_modulus_in_GPa": 109, "Young's_modulus_in_GPa": 267}, "structure": {"cell": {"a": 4.058}, "sites": [["K", "1a", 0, 0, 0], ["Nb", "1b", 0.5, 0.5, 0.5], ["O", "3c", 0, 0.5, 0.5]], "relaxed_in": "RPBE", "starting_structure": "a calculated one from the Materials Project"}, "notes_on_the_results": {"notes": ["Elastic constants in GPa (atoms relaxed under strains of about 1%): C₁₁ = 350, C₁₂ = 69.3, C₄₄ = 91.9.", "A polycrystal, by Hill's mean: bulk modulus 163 GPa, shear modulus 109 GPa, Young's modulus 267 GPa, Poisson's ratio 0.23."]}, "run_times": {"this_calculation": ["Our DFT code, RPBE relaxation in a fixed cell for the elastic constants, 2 runs (5 atoms, 256 k-points, 1 step): 2 s each on 4 vCPUs (AMD EPYC)."]}}